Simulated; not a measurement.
{"formula": "Pr4O4(AsO4)Br", "space_group": "P4_2/m", "property": "effective masses", "method": {"name": "r²SCAN without spin–orbit coupling or phonons, as the bare bands' conductivity masses, averaged over each edge's carriers at 300 K", "program": "Our DFT code and BoltzTraP2 26.3.1"}, "notes": ["A carrier's mass is the harmonic mean over directions.", "The distance to the next band is the least at one k-point, among the states within 0.1 eV of the edge.", "Real 4f levels, which are left out, can lie within the gap, and then take the place of a band edge.", "Values are capped at 50 mₑ. A heavier mass is only rough, and the interpolation's noise can make it far too light.", "The remaining notes are on the crystal's structure and ground state.", "Pr is calculated as trivalent, with its 4f electrons held in the core, so their moment and levels are left out. Its PAW file is pslibrary's, regenerated with an added f projector that was set by agreement with VASP.", "Pr's filled 4f level can really lie above the anions' bands, and narrow the gap greatly.", "The gap in r²SCAN is usually too narrow, unless a real 4f level lies inside it."], "caution": "Some of these results are doubtful; see the notes after them.", "structure": {"cell": {"a": 8.402, "c": 13.361}, "sites": [["Pr", "8k", 0.013, 0.2438, 0.1669], ["Pr", "8k", 0.2437, 0.5166, 0.3316], ["As", "4j", 0.2526, 0.9558, 0], ["O", "2e", 0, 0, 0.25], ["O", "2f", 0.5, 0.5, 0.25], ["O", "4i", 0, 0.5, 0.238], ["O", "4j", 0.0882, 0.8368, 0], ["O", "4j", 0.4163, 0.8361, 0], ["O", "8k", 0.0682, 0.7476, 0.396], ["O", "8k", 0.2488, 0.2555, 0.2694], ["Br", "4j", 0.2524, 0.4412, 0]], "relaxed_in": "r²SCAN", "starting_structure": "a calculated one from the Materials Project"}, "values": {"electron_mass_mₑ": 0.48, "electron_masses_by_direction_mₑ": {"in the ab plane": 0.44, "along c": 0.58}, "electron_density_of_states_mass_mₑ": 0.47, "effective_density_of_conduction_states_at_300_K_per_cm3": 8.1e+18, "conduction_bottom_at": "Γ", "distance_to_the_next_conduction_band_eV": 0.36, "hole_mass_mₑ": 4.9, "hole_masses_by_direction_mₑ": {"in the ab plane": 3.3, "along c": "over 50"}, "hole_density_of_states_mass_mₑ": 12, "effective_density_of_valence_states_at_300_K_per_cm3": 1e+21, "valence_top_at": "M", "distance_to_the_next_valence_band_eV": 0.0}, "ground_state": {"method": "r²SCAN", "program": "our DFT code", "energy_above_hull_meV_per_atom": 0, "magnetic_order_without_4f_moments": "none"}, "notes_on_the_results": {"notes": ["Holes, whose edge lies at M: 3.32 mₑ in the ab plane and 74 along c, with a harmonic mean of 4.88. Their density-of-states mass, with all bands and valleys, is 11.7 mₑ. At the edge's own wavevector, the next band lies 0.02 eV lower. Among the states within 0.1 eV of the edge, that vertical distance falls to zero.", "HSE06 puts the valence top at A, so the holes' masses may differ from these."], "on_the_method": {"known_error": "We have no test on bands as narrow as its holes', whose masses depend strongly on the functional, and whose real carriers often hop as small polarons."}}, "run_times": {"this_property": ["Our DFT code, r²SCAN single point with band energies, 6 runs (56 atoms, 18 k-points): from 10 s (bands at 5 k-points) to 3.8 min (bands at 320 k-points) on 16 vCPUs, summing to 12 min.", "BoltzTraP2, band interpolation and Boltzmann transport (56 atoms, 18 bands, 365 irreducible k-points): 17 s on 4 vCPUs (Intel Xeon).", "Together these used 3.1 vCPU-hours."]}}